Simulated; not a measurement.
{"formula": "BaB6", "space_group": "Pm-3m", "property": "relaxed structure and ground state", "method": {"name": "PBE", "program": "VASP 6.6.1", "in_general": "The crystal is relaxed with density functional theory in VASP, a plane-wave PAW code, using PBE, a GGA functional, with spin. DFT starts from a learned potential's guess (PET-MAD or PET-OMat) where that lies near the starting structure, and from the starting structure too where the guess goes far. A few collinear magnetic orders are tried wherever a moment survives, and the relaxation keeps the starting symmetry unless such an order lowers it. All this is at 0 K, for perfectly ordered crystals, without zero-point energy, spin–orbit coupling, a Hubbard U or long-range dispersion forces. VASP gives the energies, forces and stresses, and our own optimiser moves the atoms and the cell, with the stress corrected for the finite cutoff."}, "structure": {"cell": {"a": 4.266}, "sites": [["Ba", "1a", 0, 0, 0], ["B", "6f", 0.2047, 0.5, 0.5]], "relaxed_in": "PBE", "starting_structure": "a measured one from the Crystallography Open Database", "before_relaxation": {"space_group": "Pm-3m", "cell": {"a": 4.268}, "sites": [["Ba", "1a", 0, 0, 0], ["B", "6f", 0.207, 0.5, 0.5]]}}, "values": {"volume_Å3_per_atom": 11.09, "density_g_per_cm3": 4.32, "formation_energy_eV_per_atom": -0.432, "band_gap_eV": 0.0, "magnetic_order": "none"}, "measured": ["Measured at an unlisted temperature: a = 4.268 Å (Comptes Rendus Hebdomadaires des Seances de l'Academie des Sciences 234, 2621, 1952; COD 1009052). The relaxed volume is 0.1% smaller. In the measured cell, the relaxed fractional coordinates put every atom within 0.01 Å of its measured place."], "notes_on_the_results": {"notes": ["Relaxed BaB₆: space group Pm-3m, 7 atoms in the primitive cell, 11.09 Å³ per atom, 4.32 g/cm³", "Neighbours: Ba has 24 B at 3.14 Å. B has 5 B (1 at 1.75 and 4 at 1.78 Å) and 4 Ba at 3.14 Å.", "Formation energy: −0.432 eV per atom, from bcc Ba (space group Im-3m) and α-rhombohedral B (space group R-3m).", "Magnetism: no moments survive from a start with parallel spins.", "Band gap (PBE): none, as the valence and conduction bands overlap, by at least 0.04 eV. The density of states at the Fermi level, averaged over about 0.1 eV, is 0.02 per eV per atom."]}, "run_times": {"this_calculation": ["VASP, PBE single point, 2 runs (7 atoms): 8 s (256 k-points) and 9 s (54 k-points, spin-polarised, light settings) on 16 vCPUs (AMD EPYC).", "The learned potential PET-OMat, finite-difference Hessian to precondition DFT's relaxation (7 atoms): 9 s on 4 vCPUs (Intel Xeon).", "VASP, PBE relaxation (7 atoms, 128 k-points, 2 steps): 10 s on 16 vCPUs (AMD EPYC).", "VASP, PBE single point with band energies (7 atoms, 250 k-points, bands at 306 k-points): 40 s on 16 vCPUs (AMD EPYC).", "Together these used 18 vCPU-minutes."]}}